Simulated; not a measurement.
{"formula": "Rb3KZn2Pb2", "space_group": "Pm", "property": "refractive index and optical absorption", "method": {"name": "r²SCAN with spin–orbit coupling, by independent particles, with the shift that would give HSE06's gap without the coupling, and without excitons, local fields or phonons", "program": "dft", "known_error": "In our tests it missed 15 measured gaps of compounds of Tl, Pb or Bi by 0.4 eV on average, mostly too low, and eight refractive indices were 4% too high."}, "notes": ["Each transition is smeared by 0.1 eV, which limits how well an onset is placed.", "The remaining notes are on the crystal's structure and ground state.", "Without spin–orbit coupling, the gap in r²SCAN of a compound of Pb, Bi or Po can be far wider than the real one, as it is in PbTe and Bi₂Te₃."], "caution": "Some of these results are doubtful; see the notes after them.", "values": {"refractive_index_at_long_wavelengths": 3.43, "electronic_permittivity": 11.8, "refractive_index_at_589_nm": 3.53, "refractive_index_at_589_nm_by_polarisation": {"along b": 3.66, "at 21° from a": 2.51, "at 39° from c": 4.23}, "birefringence_at_long_wavelengths": 0.817, "birefringence_at_589_nm": 1.72, "abbe_number": null, "onset_of_direct_absorption_at_1_per_μm_eV": 0.81, "onset_above_band_gap_eV": 0.32, "onset_of_direct_absorption_at_10_per_μm_eV": 1.28, "direct_absorption_at_589_nm_per_μm": 64, "efficiency_of_an_ideal_solar_cell_0.5_μm_thick_by_direct_absorption_percent": 11.4}, "structure": {"cell": {"a": 6.908, "b": 6.698, "c": 7.187, "beta": 107.81}, "sites": [["Rb", "1a", 0, 0, 0], ["Rb", "1a", 0.3453, 0, 0.6719], ["Rb", "1b", 0.0468, 0.5, 0.3447], ["K", "1b", 0.7084, 0.5, 0.6767], ["Zn", "2c", 0.5226, 0.2491, 0.1782], ["Pb", "1a", 0.7678, 0, 0.4292], ["Pb", "1b", 0.2893, 0.5, 0.919]], "relaxed_in": "r²SCAN", "starting_structure": "a calculated one from the Open Quantum Materials Database"}, "ground_state": {"method": "r²SCAN", "program": "dft", "energy_above_hull_meV_per_atom": 9, "magnetic_order": "none"}, "notes_on_the_results": {"notes": ["Every transition is moved up by 0.01 eV, which without the coupling would make the least direct gap 0.67 eV, as in HSE06. The coupling widens r²SCAN's least direct gap by 0.07 eV, to 0.73 eV, which the shift makes 0.74 eV. It widens r²SCAN's band gap by 0.02 eV, and the same change turns the 0.47 eV in HSE06 into 0.48 eV.", "Some polarisation reaches 1 per μm at 0.74 eV, and at 0.95 eV all of them do, a spread of 0.22 eV. The first polarisation lies at 26° from c and the last at 45° from a, 88° apart.", "Up to 8 eV, the mean ε₂, smoothed by 0.1 eV, has peaks of 21 at 2.0 eV and 4.7 at 4.9 eV.", "Light of 589 nm lies above the direct gap, so the index there is the real part of a complex one, which we haven't tested and which can change fast with the wavelength. The mean index doesn't rise from 656 nm to 486, where it is 4.22 and 2.09, so it has no Abbe number.", "Sunlight (AM1.5G) offers 66.8 mA/cm² above the band gap of 0.48 eV, of which a film 500 nm thick on a mirror, with no reflection at its front, absorbs 55.4 by direct transitions. With only the radiative loss of a perfect absorber with that gap, a film's efficiency would be 11.4%.", "Without the coupling, by the same functional and shift, absorption would reach 1 per μm at 0.80 eV, which is 0.33 eV above its band gap of 0.47 eV; the spread between polarisations would be 0.40 eV; at 589 nm the absorption would be 68 per μm and the index 3.99; a film's efficiency would be 10.8%.", "The coupling could be strong enough here to have inverted the bands, which this crystal's symmetry wouldn't show. If it has, this isn't an ordinary insulator's spectrum.", "The onsets share the error of HSE06's gap. In our tests on 27 semiconductors to which it gave under 1 eV, HSE06 missed the measured gap by 0.2 eV on average."]}, "run_times": {"this_property": ["r²SCAN single point, 2 runs (8 atoms): 9 s (36 k-points) and 22 s (150 k-points) on 4 vCPUs (Intel Xeon).", "HSE06 single point with band energies (8 atoms, 48 k-points, bands at 7 k-points): 37 s on 16 vCPUs (Intel Xeon).", "r²SCAN+SOC single point with band energies (8 atoms, 48 k-points, with a search for the band edges over many further k-points): 11 s on 16 vCPUs (AMD EPYC).", "r²SCAN+SOC ground state and band symmetries (8 atoms, 4×4×4 k-mesh): 94 s on 16 vCPUs (Intel Xeon).", "r²SCAN+SOC single point with independent-particle optics (8 atoms, 144 k-points, 1,152-point k-mesh for the optics, 196 bands): 6.8 min on 16 vCPUs (Intel Xeon).", "r²SCAN single point with independent-particle optics (8 atoms, 144 k-points, 1,152-point k-mesh for the optics, 98 bands): 37 s on 16 vCPUs (AMD EPYC).", "r²SCAN single point with independent-particle optics (8 atoms, 120 k-points, 60-point k-mesh for the optics, 98 bands, k·p interpolation between the k-points): 84 s on 4 vCPUs (Intel Xeon).", "Together these used 2.7 vCPU-hours."]}}